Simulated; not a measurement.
{"formula": "YRh3P", "space_group": "I4mm", "property": "plasma frequency and Fermi velocity", "method": {"name": "r²SCAN", "program": "The DFT code and BoltzTraP2 26.3.1", "known_error": "In our tests on 28 metals, its plasma frequencies missed the measured ones by 13% in the median and were mostly too high, most of all in the magnets Fe and FeSn, at 1.7 and 2.6 times the measured."}, "notes": ["BoltzTraP2 interpolated the bands from 264 irreducible k-points. The sums over the Fermi surface are at 300 K, without spin–orbit coupling. The plasma frequency is Drude's, unscreened. All electrons are taken to have one mean free path λ, which isn't calculated. Correlations that make electrons heavier are left out."], "values": {"plasma_frequency_eV": 3.53, "rms_fermi_velocity_1e5_m_per_s": 4.31, "resistivity_times_mean_free_path_1e-16_ohm_m2": 17.6, "lowest_plasma_frequency_eV": 3.49, "highest_plasma_frequency_eV": 3.61, "resistivity_times_mean_free_path_along_best_axis_1e-16_ohm_m2": 16.9, "resistivity_times_mean_free_path_along_worst_axis_1e-16_ohm_m2": 18.0}, "structure": {"cell": {"a": 3.968, "c": 10.38}, "sites": [["Y", "2a", 0, 0, 0], ["Rh", "2a", 0, 0, 0.4207], ["Rh", "4b", 0, 0.5, 0.2437], ["P", "2a", 0, 0, 0.6319]], "relaxed_in": "r²SCAN", "starting_structure": "a calculated one from the Alexandria database"}, "ground_state": {"method": "r²SCAN", "program": "dft", "energy_above_hull_meV_per_atom": 15, "magnetic_order": "none"}, "notes_on_the_results": {"notes": ["The plasma frequency is 3.49 eV in the ab plane and 3.61 along c, with a root mean square of 3.53. On their own k-mesh, these sums have 0.42 states per eV and atom at the Fermi level.", "The resistivity times λ is 18.0 × 10⁻¹⁶ Ω m² in the ab plane and 16.9 along c, with a harmonic mean of 17.6."]}, "run_times": {"this_property": ["r²SCAN single point with band energies, 3 runs (5 atoms, 576 k-points): from 19 s (bands at 264 k-points) to 30 s (bands at 89 k-points) on 4 vCPUs (AMD EPYC), summing to 71 s.", "BoltzTraP2, band interpolation and Boltzmann transport, 2 runs (5 atoms, 5 bands): 4 s (89 irreducible k-points) and 5 s (264 irreducible k-points) on 4 vCPUs (Intel Xeon).", "Together these used 5.3 vCPU-minutes."]}}